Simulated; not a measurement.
{"formula": "Sc2GeSe4", "space_group": "Fd-3m", "property": "refractive index and optical absorption", "method": {"name": "r²SCAN+rVV10 by independent particles, moved to HSE06's gap, without excitons, local fields, phonons or spin–orbit coupling", "program": "dft", "known_error": "In our tests on 54 crystals with direct gaps over 1.2 eV, it missed the refractive index measured below the gap by 3% on average, while Abbe numbers were about a quarter too high, and absorption near the edge was often only half the measured."}, "notes": ["The onsets share the error of HSE06's gap. In our tests on 150 semiconductors to which it gave 1 to 4 eV, HSE06 missed the measured gap by 0.3 eV on average, and was up to about 1 eV too narrow in ionic ones.", "Coordinates of k are in the reciprocal axes of the conventional cell."], "caution": "Some of these results are doubtful; see the notes after them.", "structure": {"origin_choice": 2, "cell": {"a": 11.253}, "sites": [["Sc", "16c", 0, 0, 0], ["Ge", "8b", 0.375, 0.375, 0.375], ["Se", "32e", 0.2402, 0.2402, 0.2402]], "relaxed_in": "r²SCAN+rVV10", "starting_structure": "a calculated one from the Open Quantum Materials Database"}, "values": {"refractive_index_at_long_wavelengths": 3.47, "electronic_permittivity": 12.0, "refractive_index_at_589_nm": 2.9, "abbe_number": null, "onset_of_direct_absorption_at_1_per_μm_eV": 1.29, "onset_above_band_gap_eV": 0.04, "onset_of_direct_absorption_at_10_per_μm_eV": 1.3, "direct_absorption_at_589_nm_per_μm": 25, "efficiency_of_an_ideal_solar_cell_0.5_μm_thick_by_direct_absorption_percent": 31.5}, "ground_state": {"method": "r²SCAN+rVV10", "program": "dft", "energy_above_hull_meV_per_atom": 88, "magnetic_order": "none"}, "notes_on_the_results": {"notes": ["Every transition is moved up by 0.35 eV, which makes the least direct gap 1.29 eV, as in HSE06. The band gap in HSE06 is 1.25 eV, and without phonons nothing is absorbed between the two.", "The transition across r²SCAN+rVV10's least direct gap, at a point near k = (0.83, 0.66, 0), is allowed: its Kane energy 2|p|²/m is 1.40 eV, as a mean over polarisations.", "Up to 8 eV, the mean ε₂, smoothed, has peaks of 16 at 1.5 eV, 11 at 3.0 eV and 11 at 5.4 eV.", "Light of 589 nm lies above the direct gap, so the index there is the real part of a complex one, which we haven't tested and which can change fast with the wavelength. The index rises by 0.3696 from 656 to 486 nm, for an Abbe number of 5.1, which doesn't count, since the crystal absorbs at or near those wavelengths.", "Sunlight (AM1.5G) offers 37.8 mA/cm² above the band gap of 1.25 eV, of which a film 500 nm thick on a mirror, with no reflection at its front, absorbs 36.1. With only the radiative loss of a perfect absorber with that gap, a film's efficiency would be 31.5%.", "The remaining notes are on the crystal's structure and ground state.", "Another structure of this formula, one built by analogy in space group Pnma, lies 16 meV per atom below the crystal.", "At its size, the gap in r²SCAN+rVV10 is typically 20 to 40% too narrow, by our tests, and can be under half the real one."]}, "run_times": {"this_property": ["HSE06 single point with band energies (14 atoms, 4×4×4 k-mesh, bands at 2 k-points): 58 s on 16 vCPUs (AMD EPYC).", "r²SCAN+rVV10 single point with independent-particle optics, 2 runs (14 atoms, 5×5×5 k-mesh): 34 s (1 k-point for the optics, 42 empty bands) and 5.3 min (85 empty bands) on 4 vCPUs (AMD EPYC).", "Together these used 39 vCPU-minutes."]}}